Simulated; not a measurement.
{"formula": "Y2Zn3Ge4", "space_group": "Cmce", "property": "electric field gradients and quadrupole couplings", "method": {"name": "r²SCAN", "program": "dft", "known_error": "In our tests on 74 crystals, 83 quadrupole couplings of various elements lay typically 10% from the measured ones, and within 25% four times in five, though small ones can be far off."}, "notes": ["The gradients are for atoms at rest. Vzz is the tensor's principal value of largest size. A coupling is the size of eQVzz/h, for the isotope's tabulated quadrupole moment Q (Stone, IAEA, INDC(NDS)-0833, 2021). A site's number counts its element's sites in the structure's order."], "caution": "Some of these results are doubtful; see the notes after them.", "values": {"sites": {"Y": {"Vzz_1e21_V_per_m2": 0.96, "asymmetry": 0.23}, "Zn1": {"Vzz_1e21_V_per_m2": 5.03, "asymmetry": 0.43, "Vzz_axis": "at 89° to its shortest bond (to Ge)", "isotope": "67Zn", "quadrupole_coupling_size_MHz": 14.8, "highest_NQR_line_MHz": 4.3}, "Zn2": {"Vzz_1e21_V_per_m2": 3.16, "asymmetry": 0.95, "Vzz_axis": "at 90° to its shortest bond (to Ge)", "isotope": "67Zn", "quadrupole_coupling_size_MHz": 9.31, "highest_NQR_line_MHz": 2.48}, "Ge1": {"Vzz_1e21_V_per_m2": 12.1, "asymmetry": 0.07, "isotope": "73Ge", "quadrupole_coupling_size_MHz": 57.4, "highest_NQR_line_MHz": 9.57}, "Ge2": {"Vzz_1e21_V_per_m2": -5.73, "asymmetry": 0.85, "isotope": "73Ge", "quadrupole_coupling_size_MHz": 27.2, "highest_NQR_line_MHz": 4.25}}}, "structure": {"cell": {"a": 5.754, "b": 15.112, "c": 7.743}, "sites": [["Y", "8f", 0, 0.117, 0.4173], ["Zn", "4a", 0, 0, 0], ["Zn", "8e", 0.25, 0.2885, 0.25], ["Ge", "8e", 0.25, 0.4537, 0.25], ["Ge", "8f", 0, 0.1902, 0.0535]], "relaxed_in": "r²SCAN", "starting_structure": "a calculated one from the Alexandria database"}, "ground_state": {"method": "r²SCAN", "program": "dft", "energy_above_hull_meV_per_atom": 102, "magnetic_order": "none"}, "notes_on_the_results": {"notes": ["At Y, Ge1 and Ge2, a coarser mesh of k-points may change the gradient by up to a quarter, or by 0.04 × 10²¹ V/m² where it is small.", "Where the asymmetry is near 1, Vzz's sign and axis say little."]}, "run_times": {"this_property": ["r²SCAN single point with electric field gradients, 2 runs (18 atoms): 28 s (300 k-points) and 42 s (672 k-points) on 16 vCPUs (Intel Xeon)."]}}